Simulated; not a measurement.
{"formula": "CrZnAl2", "space_group": "I-4m2", "property": "optical response and colour of a metal", "method": {"name": "r²SCAN", "program": "dft", "known_error": "In our tests on 21 metals, its reflectance near 633 nm missed the measured one by 4 percentage points in the median, but by 19 to 28 in copper, TiN and AuAl₂, and in an earlier test by 38 in VN."}, "notes": ["The spectrum is that of independent particles, without local fields or spin–orbit coupling. The free electrons' damping isn't calculated, but taken as 0.1 eV. The transitions between bands are smeared by 0.1 eV, and their lifetimes, which would smooth peaks and dips, are left out.", "A reflectance is a flat surface's at normal incidence, and the colour is that of its mirror reflection in daylight. They and ε are means over polarisations. The film is free-standing and has that mean ε, and the sunlight is AM1.5G. The sphere is far smaller than the wavelength, and a value for a range is a mean over photon energy. The dip is the lowest clear local minimum from 390 to 750 nm, and its place is only rough.", "These are the figures of the magnetic order that is given, and can change much with that order. The plasma energy and colour can be far off if the moments are false.", "The lowest plasmon is taken as the first energy at which ε₁ rises through zero with an ε₂ under 2, or under 5 if that zero is sharp. The strongest peak of energy loss can lie far higher. Over 8 eV ε₁ often grazes zero, so the plasmon can be many eV wide, and another zero could have counted. Its energy hasn't been tested against measurement.", "The remaining notes are on the crystal's structure and ground state.", "r²SCAN puts the magnetic metals Cr, Fe and Co too low in energy beside many of their compounds, so one that has been made can seem unstable, most of all where that element is among its competing phases.", "r²SCAN can give a metal moments that are too large, or that the real one lacks, and can choose the wrong order."], "values": {"unscreened_plasma_energy_of_free_electrons_eV": 4.89, "least_unscreened_plasma_energy_over_polarisations_eV": 3.29, "polarisation_of_plasmon_and_onset": "across c", "lowest_plasmon_eV": 16.17, "interband_onset_eV": null, "reflectance_percent": {"450 nm": 55, "550 nm": 51, "633 nm": 51, "650 nm": 48}, "permittivity_at_633_nm": {"ε1": 6.3, "ε2": 21}, "dip_in_reflectance": {"wavelength_nm": 690, "reflectance_percent": 44}, "interband_ε2": {"0.5 eV": 77, "0.75 eV": 46, "1 eV": 29, "1.25 eV": 20, "1.5 eV": 18, "2 eV": 22, "3 eV": 17, "5 eV": 11}, "colour_CIELAB": {"L*": 77, "a*": 1, "b*": -3, "C*": 3}, "sunlight_absorbed_by_an_opaque_piece_percent": 40, "daylight_through_a_10_nm_film_percent": 21, "width_of_hyperbolic_range_eV": 0.0, "absorption_of_a_small_sphere_in_water_um2_per_um3": {"400 to 700 nm": 12, "700 to 1350 nm": 6.6}, "mean_interband_ε2_from_800_to_2500_nm": 34}, "structure": {"cell": {"a": 3.789, "c": 8.1}, "sites": [["Cr", "2a", 0, 0, 0], ["Zn", "2c", 0, 0.5, 0.25], ["Al", "2b", 0, 0, 0.5], ["Al", "2d", 0, 0.5, 0.75]], "relaxed_in": "r²SCAN", "starting_structure": "a calculated one from the Alexandria database"}, "ground_state": {"method": "r²SCAN", "program": "dft", "energy_above_hull_meV_per_atom": 57, "magnetic_order": "antiferromagnetic"}, "notes_on_the_results": {"notes": ["The free electrons' plasma energy is 4.89 eV (5.5 across c and 3.3 along c). The plasmon is given for light polarised across c, where the crystal conducts best. That polarisation's ε₁ first rises through zero at 1.71 eV, but with an ε₂ of 10 that is too damped to count as a plasmon. The lowest zero that is sharp, or has little loss, is the plasmon at 16.17 eV.", "Up to 8 eV, the mean ε₂ of the transitions between bands has a local peak of 23 at 2.5 eV. For light polarised across c, the ε₂ of the transitions between bands is already over 1 at 0.3 eV, the lowest energy that is looked at, so no onset is given. A clear window, in which it stays under 1 just above the plasmon, is looked for only where the plasmon lies under 5 eV.", "At 633 nm, depending on the polarisation, it reflects 48% across c and 56% along c, a contrast of 9 points by the unrounded values.", "Between 0.5 and 5 eV, a small sphere of it in water absorbs with its most prominent peak at 1.67 eV, where its cross-section for each volume is 14 μm² per μm³ and ε is −2.1 + 10i for the polarisation that absorbs most. By 5 eV that cross-section has risen further, to 48. The sphere's plasmon needs ε₁ near −3.5 and a small ε₂.", "From 1.22 eV to 1.70 eV, ε₁ is negative for one polarisation and positive for another, and that is the widest of several such stretches. But to count as hyperbolic it has to be larger in size than ε₂ in both, and no such range is 0.05 eV wide. Within that stretch it comes nearest at 1.44 eV, where ε is −12 + 15i across c and 8.2 + 26i along c."]}, "run_times": {"this_property": ["r²SCAN single point with independent-particle optics (8 atoms, 726 k-points, 363-point k-mesh for the optics, 81 bands, k·p interpolation between the k-points, spin-polarised): 1.8 min on 4 vCPUs (AMD EPYC)."]}}